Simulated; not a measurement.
{"formula": "InP", "space_group": "F-43m", "property": "the optical frequencies, with the atoms that move in each", "method": {"name": "lattice dynamics at Γ, starting from the crystal as relaxed in r²SCAN0", "program": "our DFT code", "run_in": "r²SCAN0", "as_run": ["Our DFT code calculated the vibrations at Γ by perturbation theory in r²SCAN0, for the relaxed crystal."], "in_general": "The harmonic frequencies at the zone centre of the primitive cell are calculated in the ground state's own method and magnetic order, for a metal or an insulator. They leave out the longitudinal shift, anharmonicity and the rest of the zone, so they can't show that a crystal is stable. Against 15 or more crystals' measurements, r²SCAN's and HSE06's highest frequency was typically 2 or 3% off, more if soft. Our DFT code gives the force constants, or VASP the forces on displaced atoms, from which our own scripts take them. The scripts impose the crystal's symmetry and the acoustic sum rule, and find the modes."}, "notes": ["Our DFT code calculated the vibrations at Γ by perturbation theory in r²SCAN0, for the relaxed crystal."], "values": {"lowest_optical_vibration_at_Γ_in_cm⁻¹": 307, "highest_vibration_at_Γ_without_the_longitudinal_shift_in_cm⁻¹": 307}, "structure": {"cell": {"a": 5.874}, "sites": [["In", "4a", 0, 0, 0], ["P", "4c", 0.25, 0.25, 0.25]], "relaxed_in": "r²SCAN0", "starting_structure": "a measured one from the Crystallography Open Database"}, "notes_on_the_results": {"notes": ["Optical vibrations at Γ in cm⁻¹: 307 (×3). Its kinetic energy is 79% P and 21% In. In a polar crystal these are the transverse frequencies.", "Each element's frequency in cm⁻¹, if one of its atoms moved in every primitive cell, all in step, with the other atoms held, as a root mean square over sites and directions: In 141 and P 272. The root mean square of all the frequencies at Γ, with the three acoustic ones as zero, is 217 cm⁻¹."]}, "run_times": {"this_calculation": ["Our DFT code, r²SCAN0 DFPT Γ-point phonons with their ground state (2 atoms, 432 k-points): 44 s on 16 vCPUs (Intel Xeon)."]}}